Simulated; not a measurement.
{"formula": "Cd3TeS2", "space_group": "Fdd2", "property": "large polarons", "method": {"name": "r²SCAN+rVV10, by Fröhlich's model and Feynman's solution of it, from the band masses, the Born charges and the vibrations at Γ, with the response to a field in r²SCAN", "program": "dft", "known_error": "In our tests on six simple semiconductors and halides, the electrons' coupling lay within 20% of the value that follows from measurements in five (listed by Devreese, arXiv:cond-mat/0004497) and was half of it in CuCl (whose measured phonon we took from memory), and holes, edges of d or f bands and compounds of Pb, Bi or Po weren't tested."}, "notes": ["Spin–orbit coupling is left out. Where an edge is made of the levels of Te, other than s levels, it can change that carrier's mass severalfold, and the other values change with the mass.", "Masses are in electron masses, at the polar phonons' energy from each band edge, and α is the Fröhlich coupling. The model leaves out short-range forces, which can trap a carrier whatever its α.", "The remaining notes are on the crystal's structure and ground state.", "Without spin–orbit coupling, a narrow gap in r²SCAN+rVV10 of a compound of Sb, Te, Hg or Tl can be too wide as well as too narrow."], "caution": "Some of these results are doubtful; see the notes after them.", "values": {"electron_frohlich_coupling": 0.431, "electron_polaron_binding_meV": 13, "electron_polaron_mass_m_e": 0.14, "hole_frohlich_coupling": 0.961, "hole_polaron_binding_meV": 30, "hole_polaron_mass_m_e": 0.8, "mean_longitudinal_polar_phonon_meV": 31}, "structure": {"cell": {"a": 8.579, "b": 25.74, "c": 12.114}, "sites": [["Cd", "16b", 0.0005, 0.2406, 0], ["Cd", "16b", 0.0184, 0.4186, 0.5164], ["Cd", "16b", 0.0182, 0.0783, 0.511], ["Te", "16b", 0.0017, 0.3295, 0.1331], ["S", "8a", 0, 0, 0.1355], ["S", "8a", 0, 0, 0.6361], ["S", "16b", 0.0006, 0.164, 0.1334]], "relaxed_in": "r²SCAN+rVV10", "starting_structure": "a calculated one from the Alexandria database"}, "ground_state": {"method": "r²SCAN+rVV10", "program": "dft", "energy_above_hull_meV_per_atom": 23, "magnetic_order": "none"}, "notes_on_the_results": {"notes": ["ε∞ is 6.28 and ε₀ is 9.85, and 1/ε∞ − 1/ε₀, as a mean over directions, is 0.0576. The longitudinal polar modes that screen most lie between 20 and 36 meV.", "Electrons, at Γ: the conductivity mass is 0.13, and α uses ⟨√m⟩² = 0.12. Summed over the polar modes, α is 0.43, and with a mean phonon of 31 meV the length √(ħ/2mω) is 31.8 Å. The polaron is bound by 13.2 meV, and its mass is 0.14.", "Holes, at Γ: the conductivity mass is 0.65, and α uses ⟨√m⟩² = 0.61. Summed over the polar modes, α is 0.96, and with a mean phonon of 31 meV the length √(ħ/2mω) is 14.3 Å. The polaron is bound by 29.7 meV, and its mass is 0.80. With the band's anisotropy, the coupling adds to the polaron's mass, to first order, as α = 1.20 would in a round band. By direction and band, the masses run from about 0.17 to 1.1 or more, so one mass stands for them only roughly.", "Each band within 0.12 eV of an edge is calculated out to 0.4 Å⁻¹ from it, and interpolated smoothly between the calculated directions. The conductivity mass is from the carriers' mean squared speed in those bands, by Boltzmann's weights. Their kT is set to two fifths of the phonons' energy, so that a parabolic band's current would be carried at that energy.", "For the coupling and the range of masses, a band is taken as a parabola in each direction, which understates α and the polaron's mass where it flattens further out. Where it doesn't reach the phonons' energy, the parabola is fitted where it comes nearest to that, and is rough. In the coupling, a split-off band counts by its Boltzmann factor at 300 K, or is left out if it's over 0.04 eV away and flat in some direction. A polaron's mass is the conductivity mass times the factor that Feynman's whole solution gives for the ellipsoid that best fits its band.", "With so narrow a calculated gap, ε∞ and a light band's mass can be far off, and the polarons' values with them."]}, "run_times": {"this_property": ["r²SCAN+rVV10 finite-difference Γ-point phonons with their ground state (24 atoms, 48 k-points): 10 min on 16 vCPUs (AMD EPYC).", "r²SCAN DFPT permittivity and Born charges with their ground state (24 atoms, 48 k-points, further k-points of its own for the field's response): 3.5 min on 16 vCPUs (AMD EPYC).", "r²SCAN+rVV10 single point with band energies (24 atoms, 15 k-points, bands at 56 k-points): 85 s on 16 vCPUs (Intel Xeon).", "Together these used 4.0 vCPU-hours."]}}